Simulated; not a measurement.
{"fragment": "BH2Cl", "formula": "BH2Cl", "face": "Mo(110)", "about": "Part of a network of reactions for the thermal atomic layer deposition of Mo on itself. The slab was cut from the crystal at rev-vdW-DF2's lattice (a = 3.149 Å), and is 6.7 Å thick, with its lowest 50% of atoms held. In rev-vdW-DF2's tests of this slab with Cl, CO and an adatom, a finer k-mesh than the energies' moved an energy of adsorption by up to 0.03 eV (1.5%), a wider cell (where the site was the same) by 0.02 eV (0.8%), and more held layers by 0.02 eV (0.9%), where the percentages are of those energies' mean size. ", "method": "Plane-wave PAW DFT. rev-vdW-DF2 made the structures and vibrations, from starts that learned potentials proposed, and r²SCAN+rVV10, optB88-vdW and RPBE are single points on those structures. optB88-vdW is close kin to rev-vdW-DF2, so their agreement shows little, and RPBE has no dispersion, so it binds large fragments too weakly. A star marks what is adsorbed. Each fragment is alone in its cell on a clean face, where a film that grows is crowded and rough. Energies are electronic, with no zero-point energy unless they say so. The slab is Mo64, with its lowest 32 atoms held, in a cell of 1.12 nm² by 22.5 Å, with a dipole correction. Its k-mesh is 2×2 shifted for structures and 3×3 for energies, which are extrapolated from a Gaussian smearing of 0.2 eV. Each energy had a search for lower electronic states. rev-vdW-DF2's also tested for a magnet, and the other methods have spin only where it found one. Free molecules and solids were relaxed in rev-vdW-DF2 too, in cells and meshes of their own, and each method has one cutoff for them and the slab. Atoms count as bonded within 1.22 times the sum of their covalent radii plus 0.1 Å, and hollows of different stacking aren't told apart. Wavenumbers are with the slab held still, so by the reduced mass the stretch of a bond to one of its atoms is too low, by up to about half where that atom is much the lighter.", "search": "The learned potential PET-MAD relaxed 40 starts, which were made by docking it at random sites. It then tried 16 changes to the lowest. Another learned potential relaxed 96 more starts. DFT relaxed 2 of the proposed structures.", "known_errors": ["Against 9 binding energies of H, O and small molecules on Ru, Rh and Ir, derived from measurements, the mean absolute error was 0.33 eV (29% of the mean size) in rev-vdW-DF2, 0.49 (43%) in r²SCAN+rVV10, 0.33 (29%) in optB88-vdW and 0.29 (25%) in RPBE. In rev-vdW-DF2, all of them were too strong. RPBE's error is mostly that of NH₃ and two alkanes, which it binds too weakly or not at all. In rev-vdW-DF2, 7 differences between them of over 0.2 eV (0.61 on average) were 25% off, and 100% had the right sign. So rev-vdW-DF2 missed our pass mark (0.2 eV and 25%, with differences under 50% off and 85% right in sign). Trends between faces are barely tested. No measured case had a halogen, a precursor or a large ligand, or was on Mo or a compound.", "A random 75 early fragments were searched again, about three times as hard and from another seed. In rev-vdW-DF2 that found a state over 0.1 eV lower (3% of a mean formation energy) in 6 of them, by at most 0.8 eV. The larger ones among them had had about 50 to 65 starts on PET-MAD, where later ones have 112."], "first_starts_that_became_something_else_on_PET-MAD": {"BH2* + Cl*": 7}, "adsorption_energy_eV": {"reaction": "BH2Cl(g) → BH2Cl*", "rev-vdW-DF2": -2.73, "r²SCAN+rVV10": -2.97, "optB88-vdW": -2.6, "RPBE": -1.98, "range": "0.99 eV, 39% of their mean size (0.37 eV without RPBE)", "signs": "agree"}, "formation_energy_eV": {"reaction": "BH3(g) + HCl(g) → BH2Cl* + H2(g)", "rev-vdW-DF2": -3.69, "r²SCAN+rVV10": -3.91, "optB88-vdW": -3.56, "RPBE": -2.86, "range": "1.05 eV, 30% of their mean size (0.35 eV without RPBE)", "signs": "agree"}, "desorption": {"about": "Whole, by detailed balance with an ideal gas, assuming that every collision sticks with no barrier, on 15 sites a nm². It may react sooner. The adsorbate's atoms vibrate harmonically on a rigid slab, with imaginary modes and those under 50 cm⁻¹ raised to that, which understates the entropy of what is loosely bound.", "°C": [200, 300, 400], "rev-vdW-DF2_zero_point_change_on_adsorbing_eV": 0.03, "free_energy_of_adsorption_at_10_Pa_eV": {"rev-vdW-DF2": [-1.45, -1.19, -0.93], "r²SCAN+rVV10": [-1.69, -1.43, -1.16], "optB88-vdW": [-1.32, -1.06, -0.8], "RPBE": [-0.7, -0.44, -0.17]}, "log10_rate_constant_per_s": {"rev-vdW-DF2": [-11.4, -6.4, -3.0], "r²SCAN+rVV10": [-13.9, -8.5, -4.7], "optB88-vdW": [-10.0, -5.3, -2.0], "RPBE": [-3.4, 0.2, 2.7], "range": [10.5, 8.7, 7.4], "range_without_RPBE": [3.9, 3.2, 2.7]}}, "in_rev-vdW-DF2": {"bonded": "B to 3 Mo; H to 1 Mo (×2); Cl to 1 Mo", "bonds_to_the_slab_Å": {"B1–Mo(s)": [2.29, 2.31, 2.43], "H2–Mo(s)": [1.98], "H3–Mo(s)": [1.96], "Cl4–Mo(s)": [2.54]}, "own_bonds_Å": {"B1–H2": 1.28, "B1–H3": 1.28, "B1–Cl4": 1.89}, "bader_charge_e": -0.76, "bader_charges_e": {"B1": 0.9, "H2": -0.53, "H3": -0.51, "Cl4": -0.62}, "work_function_eV": {"clean": 4.84, "with_it": 4.73}, "d_band_centre_of_the_bonded_atoms_when_clean_eV": -0.21, "largest_move_of_a_slab_atom_Å": 0.11, "wavenumbers_cm-1": "80 134 213 354 413 588 623 848 1101 1231 1910 1990", "structure_Å": "B1 0.00 0.00 1.67; H2 1.10 0.57 1.98; H3 -1.02 0.71 1.97; Cl4 -0.16 -1.63 2.61; Mo(s) -0.38 -1.81 0.09; Mo(s) -1.39 0.84 0.05; Mo(s) 1.45 0.75 0.05"}, "run_times": ["a search for a fragment's poses with the learned potential PET-MAD (68 atoms): 131 s on 16 vCPUs (AMD EPYC).", "relaxations with a learned potential, and not DFT (68 atoms): 5 s on one shared H100.", "rev-vdW-DF2 relaxation of a slab, 3 runs (64 to 68 atoms): 29 to 91 s each on 16 vCPUs (AMD EPYC).", "rev-vdW-DF2 single point on a slab, with a search for lower electronic states, 3 runs (64 to 68 atoms): 19 to 287 s each on 16 vCPUs (AMD EPYC).", "r²SCAN+rVV10 single point on a slab, with a search for lower electronic states, 2 runs (64 to 68 atoms): 123 to 164 s each on 16 vCPUs (AMD EPYC).", "optB88-vdW single point on a slab, with a search for lower electronic states, 2 runs (64 to 68 atoms): 37 to 53 s each on 16 vCPUs (AMD EPYC).", "RPBE single point on a slab, with a search for lower electronic states, 2 runs (64 to 68 atoms): 32 to 58 s each on 16 vCPUs (AMD EPYC).", "rev-vdW-DF2 force constants of an adsorbate by finite differences in the DFT code (68 atoms): 442 s on 16 vCPUs (AMD EPYC)."]}